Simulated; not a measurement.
{"formula": "LaRh2As2", "space_group": "C2/m", "property": "optical response and colour of a metal", "method": {"name": "r²SCAN", "program": "dft", "known_error": "In our tests on 21 metals, its reflectance near 633 nm missed the measured one by 4 percentage points in the median, but by 19 to 28 in copper, TiN and AuAl₂, and in an earlier test by 38 in VN."}, "notes": ["The spectrum is that of independent particles, without local fields or spin–orbit coupling. The free electrons' damping isn't calculated, but taken as 0.1 eV. The transitions between bands are smeared by 0.1 eV, and their lifetimes, which would smooth peaks and dips, are left out.", "A reflectance is a flat surface's at normal incidence, and the colour is that of its mirror reflection in daylight. They and ε are means over polarisations. The film is free-standing and has that mean ε, and the sunlight is AM1.5G. The sphere is far smaller than the wavelength, and a value for a range is a mean over photon energy.", "r²SCAN misplaces the f levels of La, so the transitions from or to them are unreliable.", "The lowest plasmon is taken as the first energy at which ε₁ rises through zero with an ε₂ under 2, or under 5 if that zero is sharp. The strongest peak of energy loss can lie far higher. Over 8 eV ε₁ often grazes zero, so the plasmon can be many eV wide, and another zero could have counted. Its energy hasn't been tested against measurement."], "caution": "The crystal's structure or ground state is in some doubt; see the notes after the results.", "structure": {"cell": {"a": 5.731, "b": 6.764, "c": 5.702, "beta": 118.66}, "sites": [["La", "2a", 0, 0, 0], ["Rh", "4h", 0, 0.2142, 0.5], ["As", "4i", 0.3907, 0, 0.7104]], "relaxed_in": "r²SCAN", "starting_structure": "a calculated one from the Alexandria database"}, "values": {"unscreened_plasma_energy_of_free_electrons_eV": 3.82, "least_unscreened_plasma_energy_over_polarisations_eV": 3.41, "polarisation_of_plasmon_and_onset": "in the direction in which the crystal conducts best", "lowest_plasmon_eV": 12.88, "interband_onset_eV": null, "reflectance_percent": {"450 nm": 41, "550 nm": 45, "633 nm": 48, "650 nm": 49}, "permittivity_at_633_nm": {"ε1": 1.6, "ε2": 15}, "interband_ε2": {"0.5 eV": 28, "0.75 eV": 27, "1 eV": 24, "1.25 eV": 19, "1.5 eV": 19, "2 eV": 14, "3 eV": 11, "5 eV": 9.0}, "colour_CIELAB": {"L*": 73, "a*": 1, "b*": 5, "C*": 5}, "sunlight_absorbed_by_an_opaque_piece_percent": 50, "daylight_through_a_10_nm_film_percent": 32, "width_of_hyperbolic_range_eV": 0.0, "absorption_of_a_small_sphere_in_water_um2_per_um3": {"400 to 700 nm": 16, "700 to 1350 nm": 6.4}, "mean_interband_ε2_from_800_to_2500_nm": 23}, "ground_state": {"method": "r²SCAN", "program": "dft", "energy_above_hull_meV_per_atom": 60, "magnetic_order": "none"}, "notes_on_the_results": {"notes": ["The free electrons' plasma energy is 3.82 eV (4.4 at 18° from c, 3.5 along b and 3.4 at 10° from a). The plasmon is given for light polarised in the direction in which the crystal conducts best. That polarisation's ε₁ first rises through zero at 2.18 eV, but with an ε₂ of 9.7 that is too damped to count as a plasmon. The lowest zero that is sharp, or has little loss, is the plasmon at 12.88 eV.", "For light polarised in the direction in which the crystal conducts best, the ε₂ of the transitions between bands is already over 1 at 0.3 eV, the lowest energy that is looked at, so no onset is given. A clear window, in which it stays under 1 just above the plasmon, is looked for only where the plasmon lies under 5 eV.", "At 633 nm, by axis, ε is −2.9 + 18i along b, −1.8 + 13i at 9° from c and 9.5 + 14i nearly perpendicular to the bc plane. Depending on the polarisation, the reflectance runs from 42 to 55%, a contrast of 13 points.", "The absorption of a small sphere of it in water has no strong, clear peak between 0.5 and 5 eV, but rises to 50 μm² per μm³ by 5 eV. The sphere's plasmon needs ε₁ near −3.5 and a small ε₂.", "From 0.68 eV to 2.25 eV, ε₁ is negative for one polarisation and positive for another, and that is the widest of several such stretches. But to count as hyperbolic it has to be larger in size than ε₂ in both, and no such range is 0.05 eV wide. Within that stretch it comes nearest at 0.92 eV, where ε is −15 + 30i at 40° from c and 8.1 + 22i at 11° from a.", "The remaining notes are on the crystal's structure and ground state.", "The crystal lies 60 meV per atom above another structure of this formula, one from the Materials Project in space group P4/nmm."]}, "run_times": {"this_property": ["r²SCAN single point with independent-particle optics (5 atoms, 800 k-points, 90 bands, k·p interpolation between the k-points): 1.9 min on 4 vCPUs (Intel Xeon)."]}}